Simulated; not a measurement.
{"formula": "Ag2PuCl6", "space_group": "Pnnm", "property": "magnetic ground state among collinear orders", "method": {"name": "r²SCAN+U (U = 1 eV on Pu)", "program": "dft", "known_error": "Our tests don't give its error for the magnetic order of a compound of Np or Pu, and it can choose the wrong order, or give one to a crystal that really has none."}, "notes": ["The moments are spins alone, and a site's is that within a sphere whose radius is about 0.4 of its atom's shortest bond.", "A label such as Cl2 counts that element's sites, in the structure's order.", "The values with spin–orbit coupling rest on a further run, with no atom moved and the spins started along c. All the others leave it out. A small change in an actinide's spin doesn't show that the coupling matters little.", "The moments on plutonium are the spins alone, without the orbital moment, which opposes the spin and is usually as large or larger. The real moments on plutonium, and their order, may be quite different, or they may vanish."], "caution": "Some of these results are doubtful; see the notes after them.", "values": {"magnetic_order": "ferromagnetic", "kind_of_order_is_decided_in_this_method": false, "net_moment_μB_per_formula_unit": 4.0, "magnetisation_T": 0.19, "site_moments_μB": {"Ag": -0.03, "Pu": 3.97, "Cl2": -0.03, "Cl1": -0.03}, "with_spin_orbit": {"sizes_of_spin_moments_μB": {"Pu": 3.77}, "net_spin_moment_μB_per_formula_unit": 3.86}, "without_it_on_the_same_k_points": {"sizes_of_spin_moments_μB": {"Pu": 3.97}, "net_spin_moment_μB_per_formula_unit": 4.0}, "list_of_orders": [{"order": "parallel spins", "energy_meV_per_magnetic_atom": 0}, {"order": "spins opposed in all of the Pu–Pu pairs at 6.23 Å, none at 6.82 Å and half at 7.34 Å", "energy_meV_per_magnetic_atom": 0.5}, {"order": "spins opposed in none of the Pu–Pu pairs at 6.23 Å, none at 6.82 Å and half at 7.34 Å", "energy_meV_per_magnetic_atom": 0.8}, {"order": "spins opposed in all of the Pu–Pu pairs at 6.23 Å, all at 6.82 Å and half at 7.34 Å", "energy_meV_per_magnetic_atom": 0.9}]}, "structure": {"cell": {"a": 6.23, "b": 6.815, "c": 11.413}, "sites": [["Ag", "4e", 0, 0, 0.1763], ["Pu", "2c", 0, 0.5, 0], ["Cl", "4g", 0.2342, 0.1792, 0], ["Cl", "8h", 0.244, 0.6659, 0.16]], "relaxed_in": "r²SCAN+U (U = 1 eV on Pu)", "starting_structure": "a calculated one from the Alexandria database"}, "ground_state": {"method": "r²SCAN+U", "program": "dft", "energy_above_hull_meV_per_atom": 4}, "notes_on_the_results": {"notes": ["By their coarse meshes of k-points, the list's energies can be several meV off.", "The crystal's relaxation moved far from the starting structure.", "The crystal's relaxation began in space group P2_1/c with 18 atoms in the primitive cell, and ended within 0.03 Å of the higher symmetry of space group Pnnm.", "The magnetic order is undecided, since the lowest states are too close to rank with confidence. One of them has opposed spins and no net moment, and the values are for another.", "This is the lowest state found from 11 collinear starts. The list's distances and energies, per Pu, are from rougher runs with fewer k-points, on the structure relaxed from parallel spins. With the two compared states relaxed and with the full k-points, the best other state of short period (spins opposed in all of the pairs at 6.23 Å, all at 6.82 Å and half at 7.34 Å) lies 0.8 meV per Pu higher. An order that turns over less often, as with two layers up and two down, or unevenly, as with one spin in four, lies closer to parallel spins, at +0.5 meV per Pu with the full k-points, but isn't counted as the best other state. The list leaves out further states, from +1.2 up.", "The electrons with a U may settle in several states, and this is the lowest that a search found in this cell."]}}